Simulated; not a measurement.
{"formula": "CsAgH2", "space_group": "I-42d", "property": "electric field gradients and quadrupole couplings", "method": {"name": "r²SCAN", "program": "dft", "known_error": "In our tests on 74 crystals, 83 quadrupole couplings of various elements lay typically 10% from the measured ones, and within 25% four times in five, though small ones can be far off."}, "notes": ["The gradients are for atoms at rest. Vzz is the tensor's principal value of largest size. A coupling is the size of eQVzz/h, for the isotope's tabulated quadrupole moment Q (Stone, IAEA, INDC(NDS)-0833, 2021).", "Our tests had no ²H.", "The remaining notes are on the crystal's structure and ground state.", "The gap in r²SCAN is typically 20 to 30% too narrow, by our tests."], "caution": "The crystal's structure or ground state is in some doubt; see the notes after the results.", "values": {"sites": {"Cs": {"Vzz_1e21_V_per_m2": 0.013, "asymmetry": 0.0, "Vzz_axis": "along c", "isotope": "133Cs", "quadrupole_coupling_size_MHz": 0.0011, "highest_NQR_line_MHz": 0.0002}, "Ag": {"Vzz_1e21_V_per_m2": 0.099, "asymmetry": 0.0}, "H": {"Vzz_1e21_V_per_m2": 0.8, "asymmetry": 0.01, "isotope": "2H", "quadrupole_coupling_size_MHz": 0.055, "highest_NQR_line_MHz": 0.042}}}, "structure": {"cell": {"a": 6.052, "c": 8.541}, "sites": [["Cs", "4a", 0, 0, 0], ["Ag", "4b", 0, 0, 0.5], ["H", "8d", 0.4803, 0.25, 0.125]], "relaxed_in": "r²SCAN", "starting_structure": "a calculated one from the Alexandria database"}, "ground_state": {"method": "r²SCAN", "program": "dft", "energy_above_hull_meV_per_atom": 10, "magnetic_order": "none"}, "notes_on_the_results": {"notes": ["The remaining notes are on the crystal's structure and ground state.", "Another structure of this formula, one from our own calculations in space group C2/c, lies 9 meV per atom below the crystal."]}, "run_times": {"this_property": ["r²SCAN single point with electric field gradients (8 atoms, 6×6×6 k-mesh): 5 s on 4 vCPUs (AMD EPYC)."]}}